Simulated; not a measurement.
{"formula": "Ba2CuSi3", "space_group": "Fmmm", "property": "relaxed structure and formation energy", "method": {"name": "r²SCAN", "program": "dft", "known_error": "On alloys and other crystals with few anions or none in our tests, it missed measured formation enthalpies by 0.05 eV per atom and volumes by 1.5% on average. Its competing phases and elements may have used any of our builds. Put on one zero, their energies agreed within 0.13 meV per atom in nine of ten, but about one magnetic run in fifty ended in another state."}, "notes": ["A learned potential took the relaxation's first steps, and DFT finished it. No distortion of lower symmetry was looked for, except any that an order of spins or orbitals brings, so the crystal may be unstable against one.", "The hull is built from a list of measured and predicted phases of these elements, in the same method. Most of those were relaxed by a learned potential and then loosely by DFT, which in a few left the potential's cell as it was.", "In our tests the cohesive energies of 22 transition metals missed by 0.4 eV per atom on average, and a compound carries its elements' errors in proportion.", "The states at the Fermi level are averaged over about 0.1 eV.", "A label such as Ba1 counts that element's sites, in the structure's order.", "The formation energy is relative to bcc Ba, fcc Cu and diamond Si."], "values": {"formation_energy_eV_per_atom": -0.499, "energy_above_hull_meV_per_atom": 0, "cohesive_energy_eV_per_atom": 4.16, "band_gap_eV": 0.0, "states_at_fermi_level_per_eV_per_atom": 0.17, "unenhanced_sommerfeld_coefficient_mJ_per_K2_per_mol_of_atoms": 0.4, "density_g_per_cm3": 4.63, "volume_Å3_per_atom": 25.26, "magnetic_order": "none", "dimensions_of_bonding": 3, "is_polar": false, "nearest_neighbours_Å": {"Cu–Si": 2.4, "Si–Si": 2.4, "Ba–Si": 3.43, "Ba–Cu": 3.48}, "neighbours": {"Ba1": "4 Cu at 3.48 Å, 8 Si (4 at 3.48 and 4 at 3.49 Å) and 6 Ba at 4.17 Å", "Ba2": "10 Si (2 at 3.43, 4 at 3.45 and 4 at 3.51 Å), 2 Cu at 3.52 Å and 6 Ba at 4.17 Å", "Cu": "3 Si (2 at 2.40 and 1 at 2.42 Å) and 6 Ba (4 at 3.48 and 2 at 3.52 Å)", "Si1": "2 Si at 2.42 Å, 1 Cu at 2.42 Å and 6 Ba (2 at 3.43 and 4 at 3.49 Å)", "Si2": "1 Cu at 2.40 Å, 2 Si at 2.40 and 2.42 Å and 6 Ba (2 at 3.45, 2 at 3.48 and 2 at 3.51 Å)"}, "lowest_mixture_of_other_formulas": [{"formula": "Ba3Si4", "space_group": "P4_2/mnm", "share_of_atoms": 0.713, "formation_energy_eV_per_atom": -0.513, "structure_is_from": "the Materials Project"}, {"formula": "BaCu9Si4", "space_group": "I4/mcm", "share_of_atoms": 0.259, "formation_energy_eV_per_atom": -0.218, "structure_is_from": "the Materials Project"}, {"formula": "BaSi2", "space_group": "Pnma", "share_of_atoms": 0.028, "formation_energy_eV_per_atom": -0.456, "structure_is_from": "the Materials Project"}], "energy_above_that_mixture_meV_per_atom": -64}, "structure": {"cell": {"a": 8.342, "b": 10.064, "c": 14.439}, "sites": [["Ba", "8f", 0.25, 0.25, 0.25], ["Ba", "8h", 0, 0.2445, 0], ["Cu", "8i", 0, 0, 0.3333], ["Si", "8i", 0, 0, 0.1659], ["Si", "16n", 0.2482, 0, 0.4167]], "relaxed_in": "r²SCAN", "before_relaxation": {"source": "a calculated one from the Open Quantum Materials Database", "space_group": "Fmmm", "cell": {"a": 8.391, "b": 10.027, "c": 14.513}, "sites": [["Ba", "8f", 0.25, 0.25, 0.25], ["Ba", "8h", 0, 0.2443, 0], ["Cu", "8i", 0, 0, 0.3335], ["Si", "8i", 0, 0, 0.1655], ["Si", "16n", 0.2489, 0, 0.417]]}}, "notes_on_the_results": {"notes": ["Another structure of this formula, one built by analogy with a form of Ba₂AgSi₃, in space group Fddd, is level with the crystal, and has nearly the same volume.", "No moments survive from a start with parallel spins.", "It has no gap, as the valence and conduction bands overlap, by at least 0.39 eV."]}, "run_times": {"relaxation_and_ground_state": ["The learned potential PET-MAD, first guess at the structure, which DFT may not use (12 atoms): 17 s on 4 vCPUs (Intel Xeon).", "r²SCAN single point, 3 runs (12 atoms): from 13 s (128 k-points, light settings) to 23 s (128 k-points, spin-polarised, light settings) on 4 vCPUs (AMD EPYC), summing to 53 s.", "r²SCAN single point (12 atoms, 288 k-points): 12 s on 16 vCPUs (AMD EPYC).", "r²SCAN relaxation (12 atoms, 147 k-points, 5 steps): 13 s on 16 vCPUs (AMD EPYC).", "r²SCAN single point with band energies, 2 runs (12 atoms, 144 k-points): 14 s (bands at 137 k-points) and 20 s (bands at 396 k-points) on 16 vCPUs (AMD EPYC).", "r²SCAN single point with band energies, 2 runs (12 atoms, 144 k-points): 18 s (bands at 15 k-points) and 20 s (bands at 22 k-points) on 4 vCPUs (AMD EPYC).", "Together these used 23 vCPU-minutes."]}}